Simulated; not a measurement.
{"formula": "Zr4InN", "space_group": "P2/m", "property": "Bader charges", "method": {"name": "r²SCAN, with Bader's analysis of the density", "program": "our DFT code", "known_error": "In our tests on over 100 crystals, our DFT code's and VASP's mean charges of an element differed by 0.01 e in the median, and by about 0.3 e at most, in perchlorates, where our DFT code's match a calculation with all the electrons."}, "notes": ["Sites are numbered by element in the order of the structure's list, and are given only where an element's atoms differ by 0.05 e or more.", "A Bader charge is not an oxidation state: in a salt it's usually smaller, and in an alloy it also counts how the atoms share the space.", "Our own script averages the atoms' charges, and gives any maximum of the density on a bond between two like atoms of a non-metal or metalloid to those atoms.", "Electrons between the atoms, as in an electride, count as an atom's unless the density has a maximum there."], "structure": {"cell": {"a": 5.48, "b": 3.281, "c": 13.219, "beta": 98.47}, "sites": [["Zr", "1a", 0, 0, 0], ["Zr", "1e", 0.5, 0.5, 0], ["Zr", "2m", 0.1419, 0, 0.4011], ["Zr", "2m", 0.4487, 0, 0.2124], ["Zr", "2n", 0.0712, 0.5, 0.8059], ["In", "2n", 0.3461, 0.5, 0.6002], ["N", "2m", 0.29, 0, 0.8992]], "relaxed_in": "r²SCAN", "starting_structure": "a calculated one from the Alexandria database"}, "values": {"mean_charges_e": {"Zr": 0.76, "In": -1.06, "N": -1.99}, "charges_of_unlike_sites_e": {"Zr1": 0.54, "Zr2": 1.39, "Zr3": 0.46, "Zr4": 0.69, "Zr5": 0.95}, "mean_basin_volumes_Å3": {"Zr": 19.4, "In": 27.5, "N": 12.4}}, "ground_state": {"method": "r²SCAN", "program": "our DFT code", "energy_above_hull_meV_per_atom": 89, "magnetic_order": "none"}, "run_times": {"this_property": ["Our DFT code, r²SCAN single point with Bader charges (12 atoms, 378 k-points): 18 s on 16 vCPUs (AMD EPYC)."]}}